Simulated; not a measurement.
{"formula": "ScAu", "space_group": "Pm-3m", "property": "phonon-limited electrical resistivity", "method": {"name": "An attempt at harmonic phonons and their coupling to the electrons by linear response in r²SCAN, without spin–orbit coupling", "program": "dft", "known_error": "In our tests, several metals that have been made had an imaginary phonon in PBEsol, and of the 48 that didn't, three had one in r²SCAN."}, "structure": {"cell": {"a": 3.384}, "sites": [["Sc", "1a", 0, 0, 0], ["Au", "1b", 0.5, 0.5, 0.5]], "relaxed_in": "r²SCAN", "starting_structure": "a measured one from the Crystallography Open Database"}, "values": {"resistivity_300K_microohm_cm": null}, "ground_state": {"method": "r²SCAN", "program": "dft", "energy_above_hull_meV_per_atom": 0, "magnetic_order": "none"}, "notes_on_the_results": {"notes": ["No value is given. In r²SCAN it has an imaginary harmonic phonon, of 2.8i meV at q = (0.4, 0.4, 0) in the reciprocal axes of the cell that is given. The crystal may distort, or be held by its atoms' own motion, or the functional may be wrong. A mode this small can also come from too few k-points. In that phonon, Au has 84% of the atoms' mean square displacement and Sc 16%. Of the mean square motion between Au and its nearest neighbours (Sc), 9% is along the bonds and the rest across them. There were 2 runs, in which the phonons' mesh, the k-points and the Fermi surface's mesh stood for supercells of the following widths. At 14, 43 and 115 Å, some phonons came out imaginary between the calculated wavevectors. At 17, 51 and 135 Å, a calculated phonon was imaginary, at 2.8i meV. Spin–orbit coupling is left out, which may matter with Au."]}, "run_times": {"this_property": ["r²SCAN single point (2 atoms, 256 k-points): 3 s on 4 vCPUs (AMD EPYC).", "r²SCAN relaxation, 2 runs (2 atoms): 4 s (2,916 k-points, 3 steps) and 8 s (5,488 k-points, 2 steps) on 4 vCPUs.", "r²SCAN DFPT electron–phonon coupling with its ground state, Boltzmann resistivity and Eliashberg equations, completed despite an imaginary phonon (2 atoms, 1,458 k-points, 54-point q-mesh, 27,648-point fine k- and q-mesh): 2.1 min on 16 vCPUs (AMD EPYC).", "r²SCAN DFPT electron–phonon coupling with its ground state, Boltzmann resistivity and Eliashberg equations, stopped early after an imaginary phonon (2 atoms, 15×15×15 k-mesh, 5×5×5 q-mesh): 80 s on 16 vCPUs (AMD EPYC).", "Together these used 56 vCPU-minutes."]}}